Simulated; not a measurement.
{"formula": "Ba4Mo3O10", "space_group": "I4/mmm", "property": "relaxed structure and formation energy", "method": {"name": "r²SCAN", "program": "dft", "known_error": "On oxides and halides in our tests, it missed measured formation enthalpies by 0.07 eV per atom and volumes by 1% on average. Its competing phases and elements may have used any of our builds. Put on one zero, their energies agreed within 0.13 meV per atom in nine of ten, but about one magnetic run in fifty ended in another state."}, "notes": ["A learned potential took the relaxation's first steps, and DFT finished it. No distortion of lower symmetry was looked for, except any that an order of spins or orbitals brings, so the crystal may be unstable against one.", "The hull is built from a list of measured and predicted phases of these elements, in the same method. Most of those were relaxed by a learned potential and then loosely by DFT, which in a few left the potential's cell as it was.", "In our tests the cohesive energies of 22 transition metals missed by 0.4 eV per atom on average, and a compound carries its elements' errors in proportion.", "The states at the Fermi level are averaged over about 0.1 eV.", "A label such as Ba1 counts that element's sites, in the structure's order.", "The formation energy is relative to bcc Ba, bcc Mo and O₂ molecules.", "Our list of phases has no other structure of this formula, so none was compared.", "Without a U, r²SCAN can turn an insulating oxide or halide with moments into a metal.", "r²SCAN can give a metal moments that are too large, or that the real one lacks, and can choose the wrong order."], "caution": "Some of these results are doubtful; see the notes after them.", "values": {"formation_energy_eV_per_atom": -2.67, "energy_above_hull_meV_per_atom": 2, "cohesive_energy_eV_per_atom": 5.81, "band_gap_eV": 0.0, "states_at_fermi_level_per_eV_per_atom": 0.29, "unenhanced_sommerfeld_coefficient_mJ_per_K2_per_mol_of_atoms": 0.69, "density_g_per_cm3": 6.81, "volume_Å3_per_atom": 14.31, "magnetic_order": "antiferromagnetic", "kind_of_order_is_decided_in_this_method": true, "net_moment_μB_per_formula_unit": 0.0, "dimensions_of_bonding": 3, "is_polar": false, "nearest_neighbours_Å": {"Mo–O": 2.01, "Ba–O": 2.7}, "neighbours": {"Ba1": "9 O (1 at 2.70, 4 at 2.81 and 4 at 2.86 Å)", "Ba2": "12 O (4 at 2.86, 4 at 2.87 and 4 at 2.88 Å) [BaO₁₂ cuboctahedron]", "Mo1 and Mo2": "6 O at 2.01 to 2.07 Å [MoO₆ octahedron]", "O1, O2 and O4": "2 Mo at 2.01 to 2.07 Å (180° apart) and 4 Ba at 2.81 to 2.88 Å", "O3": "1 Mo at 2.05 Å and 5 Ba (1 at 2.70 and 4 at 2.86 Å)"}, "shortest_distances_of_other_pairs_Å": {"Ba–Mo": 3.46, "Ba–Ba": 4.0}, "lowest_mixture_of_other_formulas": [{"formula": "Ba3Mo2O7", "space_group": "I4/mmm", "share_of_atoms": 0.706, "formation_energy_eV_per_atom": -2.685, "structure_is_by_analogy": true}, {"formula": "BaMoO3", "space_group": "Pm-3m", "share_of_atoms": 0.294, "formation_energy_eV_per_atom": -2.642, "structure_is_from": "the Materials Project"}], "energy_above_that_mixture_meV_per_atom": 2}, "structure": {"cell": {"a": 4.046, "c": 29.723}, "sites": [["Ba", "4e", 0, 0, 0.2971], ["Ba", "4e", 0, 0, 0.4316], ["Mo", "2a", 0, 0, 0], ["Mo", "4e", 0, 0, 0.1375], ["O", "4c", 0, 0.5, 0], ["O", "4e", 0, 0, 0.0678], ["O", "4e", 0, 0, 0.2064], ["O", "8g", 0, 0.5, 0.1373]], "relaxed_in": "r²SCAN", "before_relaxation": {"source": "a calculated one from the Alexandria database", "space_group": "I4/mmm", "cell": {"a": 4.147, "c": 30.29}, "sites": [["Ba", "4e", 0, 0, 0.2964], ["Ba", "4e", 0, 0, 0.4318], ["Mo", "2a", 0, 0, 0], ["Mo", "4e", 0, 0, 0.1388], ["O", "4c", 0, 0.5, 0], ["O", "4e", 0, 0, 0.0658], ["O", "4e", 0, 0, 0.2083], ["O", "8g", 0, 0.5, 0.1368]]}}, "notes_on_the_results": {"notes": ["Through its 9 O, Ba1 shares faces with 5 Ba and 4 Mo, edges with 4 Ba, and corners with 8 Ba and 1 Mo. Through its 12 O, Ba2 shares faces with 6 Ba and 8 Mo, and corners with 12 Ba. Through its 6 O, Mo1 shares faces with 8 Ba, and corners with 6 Mo (Mo–O–Mo 180°). Through its 6 O, Mo2 shares faces with 8 Ba, and corners with 1 Ba and 5 Mo (Mo–O–Mo 180°).", "The relaxed crystal is itself among the listed phases, one from Alexandria.", "In its magnetic order, a distortion strains the crystal by up to 0.7%, which is averaged out in the structure that is given.", "Its electrons could fill whole bands, but these overlap the next by at least 1.51 eV."]}, "run_times": {"relaxation_and_ground_state": ["The learned potential PET-MAD, first guess at the structure, which DFT may not use (17 atoms): 13 s on 4 vCPUs (AMD EPYC).", "r²SCAN single point (17 atoms, 49 k-points, spin-polarised): 1.8 min on 4 vCPUs (AMD EPYC 9R45).", "r²SCAN relaxation, 2 runs (spin-polarised): 12 s (17 atoms, 243 k-points, 5 steps) and 2.6 min (34 atoms, 80 k-points, 13 steps) on 16 vCPUs.", "r²SCAN relaxation (17 atoms, 400 k-points, spin-polarised, 5 steps): 5 s on one H100 GPU.", "r²SCAN single point, 4 runs (17 atoms, 128 k-points, light settings): from 9 s to 25 s (spin-polarised) on 4 vCPUs (AMD EPYC), summing to 76 s.", "r²SCAN single point, 7 runs (34 atoms, spin-polarised): from 12 s (64 k-points, light settings) to 49 s (196 k-points) on 16 vCPUs (AMD EPYC), summing to 3.1 min.", "r²SCAN single point, 2 runs (34 atoms, 100 k-points, spin-polarised, light settings): 3 s each on one H100 GPU.", "r²SCAN single point, 2 runs (17 atoms, spin-polarised): 18 s (200 k-points, light settings) and 50 s (400 k-points) on 16 vCPUs (Intel Xeon).", "r²SCAN relaxation, 2 runs (34 atoms, spin-polarised): 28 s (80 k-points, 5 steps) and 92 s (196 k-points, 8 steps) on 16 vCPUs (AMD EPYC).", "r²SCAN single point with band energies (34 atoms, 196 k-points, bands at 146 k-points, spin-polarised): 1.9 min on 16 vCPUs (AMD EPYC).", "Together these used 3.1 vCPU-hours and 12 s of an H100."]}}